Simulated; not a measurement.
{"formula": "BaC2", "space_group": "C2/c", "property": "surface energy and band edges", "of": {"face": "(3 1 -1)", "termination": "BaC2, with BaC2 at 0.39 Å beneath it as cut"}, "method": {"name": "r²SCAN on a slab, with HSE06 for the band edges that are marked so", "program": "dft", "known_error": "In our tests on ten faces, ionisation energies were on average 0.4 eV off in HSE06 and 0.8 in r²SCAN, and up to 1.1 and 1.7 too low (MgO), and seven faces' affinities 0.3 and 0.4 eV off on average, and up to 0.9 and 1.2; the surface energy is untested."}, "notes": ["The band edges are the crystal's own, and leave out the face's states in the gap.", "The cut breaks 15.9 Ba–C (2.96 to 3.23 Å) bonds per nm², for the two new faces together.", "The slab is bare and stoichiometric. A learned potential (PET-OMat) chose its cut and starting positions, from which r²SCAN relaxed it, with its middle held. A reconstruction may have been missed.", "The remaining notes are on the crystal's structure and ground state.", "The gap in r²SCAN is typically 20 to 30% too narrow, by our tests."], "caution": "Some of these results are doubtful; see the notes after them.", "values": {"surface_energy_J_per_m2": 0.63, "ionisation_energy_eV": 4.6, "electron_affinity_eV": 2.28, "ionisation_energy_hse06_eV": 5.26, "electron_affinity_hse06_eV": 2.0, "gap_at_face_eV": 1.86, "filled_surface_states_above_valence_top_eV": 0.47, "tensile_surface_stress_averaged_over_directions_N_per_m": 0.1, "outer_atoms_move_out_from_slab_middle_A": {"C": {"least": -0.39, "greatest": -0.12}, "Ba": -0.11}}, "structure": {"cell": {"a": 7.572, "b": 4.78, "c": 8.185, "beta": 108.81}, "sites": [["Ba", "4e", 0, 0.1864, 0.25], ["C", "8f", 0.2323, 0.3495, 0.9472]], "relaxed_in": "r²SCAN", "starting_structure": "a calculated one from the Materials Project", "slab": {"atoms": 48, "thickness_A": 17.9, "surface_cell": {"a": 8.11, "b": 8.19, "gamma": 108.9}}}, "ground_state": {"method": "r²SCAN", "program": "dft", "energy_above_hull_meV_per_atom": 44, "magnetic_order": "none"}, "notes_on_the_results": {"notes": ["The surface stress isn't converged with thickness: a thinner slab gives 0.3 N/m."]}, "run_times": {"this_property": ["The learned potential PET-OMat, first guess at the structure, which DFT may not use (6 atoms): 8 s on 4 vCPUs (AMD EPYC).", "The learned potential PET-OMat, screening and relaxations of candidate slabs, 3 runs (at most 128 atoms): from 45 s (1 face) to 3.6 min (14 faces) on 16 vCPUs, summing to 5.6 min.", "r²SCAN relaxation in a fixed cell, 6 runs (cell with vacuum): from 17 s (42 atoms, 8 k-points, 2 steps) to 23 s (42 atoms, 8 k-points, 5 steps) on 16 vCPUs (AMD EPYC), summing to 1.9 min.", "r²SCAN single point, 6 runs (cell with vacuum): from 12 s (30 atoms, 15 k-points) to 18 s (48 atoms, 9 k-points) on 16 vCPUs (AMD EPYC), summing to 87 s.", "r²SCAN single point, 6 runs: from 8 s (6 atoms, 120 k-points) to 23 s (30 atoms, 4 k-points, cell with vacuum) on 4 vCPUs (AMD EPYC), summing to 89 s.", "r²SCAN single point with band energies, 3 runs (cell with vacuum): from 28 s (42 atoms, 15 k-points, bands at 18 k-points) to 35 s (42 atoms, 15 k-points, bands at 26 k-points) on 16 vCPUs (AMD EPYC), summing to 96 s.", "r²SCAN single point with band energies, 2 runs (6 atoms, bands at 1 k-point): 5 s (63 k-points) and 6 s (75 k-points) on 4 vCPUs (AMD EPYC).", "HSE06 single point with band energies (6 atoms, 75 k-points, bands at 5 k-points): 9 s on 16 vCPUs (AMD EPYC).", "HSE06 single point, 3 runs (30 atoms, cell with vacuum): from 32 s (4 k-points) to 49 s (6 k-points) on 16 vCPUs (AMD EPYC), summing to 2.0 min.", "Together these used 3.5 vCPU-hours.", "These runs were for 3 cuts of its faces together."]}}